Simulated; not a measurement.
{"formula": "C12H16N4Na", "space_group": "C2/c", "property": "Bader charges", "method": {"name": "r²SCAN+rVV10, with Bader's analysis of the density", "program": "our DFT code", "known_error": "In our tests on over 100 crystals, our DFT code's and VASP's mean charges of an element differed by 0.01 e in the median, and by about 0.3 e at most, in perchlorates, where our DFT code's match a calculation with all the electrons."}, "notes": ["Sites are numbered by element in the order of the structure's list, and are given only where an element's atoms differ by 0.05 e or more.", "A Bader charge is not an oxidation state: in a salt it's usually smaller, and in an alloy it also counts how the atoms share the space.", "Our own script averages the atoms' charges, and gives any maximum of the density on a bond between two like atoms of a non-metal or metalloid to those atoms.", "The remaining notes are on the crystal's structure and ground state.", "r²SCAN+rVV10 can choose the wrong magnetic order, or give one to a crystal that really has none."], "caution": "The crystal's structure or ground state is in some doubt; see the notes after the results.", "values": {"mean_charges_e": {"Na": 0.87, "C": 0.18, "N": -1.22, "H": 0.11}, "charges_of_unlike_sites_e": {"C1": 0.36, "C2": 0.47, "C3": 0.49, "C4": -0.09, "C5": -0.1, "C6": -0.03, "N1": -1.13, "N2": -1.31, "H1": 0.37, "H2": -0.01, "H3": 0.02, "H4": 0.02, "H5": 0.38, "H6": 0.03, "H7": 0.04, "H8": 0.05}, "mean_basin_volumes_Å3": {"Na": 9.2, "C": 10.0, "N": 15.6, "H": 6.3}}, "structure": {"cell": {"a": 13.438, "b": 9.57, "c": 10.215, "beta": 112.24}, "sites": [["Na", "4e", 0, 0.109, 0.25], ["C", "8f", 0.0035, 0.4435, 0.326], ["C", "8f", 0.1334, 0.1807, 0.7006], ["C", "8f", 0.141, 0.0076, 0.0683], ["C", "8f", 0.1885, 0.2638, 0.6408], ["C", "8f", 0.1971, 0.0655, 0.5028], ["C", "8f", 0.2223, 0.2094, 0.534], ["N", "8f", 0.0495, 0.3203, 0.1445], ["N", "8f", 0.1065, 0.0454, 0.6665], ["H", "8f", 0.029, 0.3111, 0.0386], ["H", "8f", 0.0302, 0.4575, 0.6548], ["H", "8f", 0.0881, 0.4406, 0.3974], ["H", "8f", 0.1087, 0.2241, 0.7822], ["H", "8f", 0.1308, 0.3313, 0.189], ["H", "8f", 0.1215, 0.1165, 0.041], ["H", "8f", 0.2069, 0.3703, 0.6782], ["H", "8f", 0.2199, 0.0114, 0.4253]], "relaxed_in": "r²SCAN+rVV10", "starting_structure": "a measured one from the Crystallography Open Database"}, "ground_state": {"method": "r²SCAN+rVV10", "program": "our DFT code", "energy_above_hull_meV_per_atom": 154, "magnetic_order": "ferromagnetic", "kind_of_order_is_decided_in_this_method": false}, "notes_on_the_results": {"notes": ["The basins leave out 4% of the cell, where the density is under 0.001 electrons per bohr³.", "The remaining notes are on the crystal's structure and ground state.", "Its volume ends 5% smaller than in the measured structure from which it began.", "The magnetic order is undecided, since no order with opposed spins was tried.", "In r²SCAN+rVV10, a gap as narrow as this crystal's is often half the real one, or less."]}, "run_times": {"this_property": ["Our DFT code, r²SCAN+rVV10 single point with Bader charges (66 atoms, 75 k-points, spin-polarised): 66 s on 16 vCPUs (AMD EPYC)."]}}